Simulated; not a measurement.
{"formula": "Mn2AuC", "space_group": "R-3m", "property": "relaxed structure and formation energy", "method": {"name": "r²SCAN", "program": "dft", "known_error": "On magnetic metals in our tests, it missed measured formation enthalpies by 0.08 eV per atom and volumes by 2% on average. Its competing phases and elements may have used any of our builds. Put on one zero, their energies agreed within 0.13 meV per atom in nine of ten, but about one magnetic run in fifty ended in another state."}, "notes": ["A learned potential took the relaxation's first steps, and DFT finished it. No distortion of lower symmetry was looked for, except any that an order of spins or orbitals brings, so the crystal may be unstable against one.", "The values with spin–orbit coupling rest on a further run, with no atom moved and the spins started along c. All the others leave it out.", "The hull is built from a list of measured and predicted phases of these elements, in the same method. Most of those were relaxed by a learned potential and then loosely by DFT, which in a few left the potential's cell as it was.", "In our tests the cohesive energies of 22 transition metals missed by 0.4 eV per atom on average, and a compound carries its elements' errors in proportion.", "The states at the Fermi level are averaged over about 0.1 eV.", "Our list of phases has no other structure of this formula, so none was compared.", "r²SCAN can give a metal moments that are too large, or that the real one lacks, and can choose the wrong order."], "values": {"formation_energy_eV_per_atom": -0.105, "energy_above_hull_meV_per_atom": 153, "cohesive_energy_eV_per_atom": 4.48, "band_gap_eV": 0.0, "states_at_fermi_level_per_eV_per_atom": 0.32, "unenhanced_sommerfeld_coefficient_mJ_per_K2_per_mol_of_atoms": 0.76, "density_g_per_cm3": 10.79, "volume_Å3_per_atom": 12.27, "magnetic_order": "antiferromagnetic", "kind_of_order_is_decided_in_this_method": true, "net_moment_μB_per_formula_unit": 0.0, "formation_energy_with_spin_orbit_eV_per_atom": -0.113, "band_gap_with_spin_orbit_eV": 0.0, "states_at_fermi_level_with_spin_orbit_per_eV_per_atom": 0.33, "dimensions_of_bonding": 3, "is_polar": false, "nearest_neighbours_Å": {"Mn–C": 2.01, "Mn–Au": 2.78}, "neighbours": {"Mn": "3 C at 2.01 Å, 9 Mn (3 at 2.72 and 6 at 2.95 Å) and 3 Au at 2.78 Å", "Au": "6 Mn at 2.78 Å and 6 Au at 2.95 Å [cuboctahedron]", "C": "6 Mn at 2.01 Å [CMn₆ octahedron, angles 85 to 95°]"}, "lowest_mixture_of_other_formulas": [{"formula": "Mn2Au", "space_group": "I4/mmm", "share_of_atoms": 0.75, "formation_energy_eV_per_atom": -0.344, "structure_is_from": "the Materials Project"}, {"formula": "C", "share_of_atoms": 0.25}], "energy_above_that_mixture_meV_per_atom": 153}, "structure": {"cell": {"a": 2.947, "c": 19.571}, "sites": [["Mn", "6c", 0, 0, 0.2209], ["Au", "3a", 0, 0, 0], ["C", "3b", 0, 0, 0.5]], "relaxed_in": "r²SCAN", "before_relaxation": {"source": "a calculated one from the Alexandria database", "space_group": "R-3m", "cell": {"a": 2.933, "c": 19.761}, "sites": [["Mn", "6c", 0, 0, 0.2193], ["Au", "3a", 0, 0, 0], ["C", "3b", 0, 0, 0.5]]}}, "notes_on_the_results": {"notes": ["Through its 3 C, Mn shares edges with 3 Mn, and corners with 9 Mn (Mn–C–Mn 95 to 180°). That count leaves out Au.", "The formation energy is relative to antiferromagnetic δ-Mn (lower in r²SCAN than its usual form), fcc Au and graphite."]}, "run_times": {"relaxation_and_ground_state": ["The learned potential PET-OMat, first guess at the structure, which DFT may not use (4 atoms): 8 s on 4 vCPUs (Intel Xeon).", "r²SCAN single point, 10 runs: from 4 s (4 atoms, 256 k-points, spin-polarised) to 12 s (8 atoms, 484 k-points, spin-polarised, light settings) on 4 vCPUs (AMD EPYC), summing to 82 s.", "r²SCAN single point, 8 runs (spin-polarised): from 7 s (8 atoms, 576 k-points, light settings) to 19 s (16 atoms, 288 k-points, light settings) on 16 vCPUs, summing to 92 s.", "r²SCAN relaxation, 3 runs (4 atoms): from 10 s (800 k-points, 7 steps) to 34 s (800 k-points, spin-polarised, 14 steps) on 4 vCPUs (AMD EPYC), summing to 59 s.", "r²SCAN relaxation, 5 runs (spin-polarised): from 13 s (8 atoms, 400 k-points, 6 steps) to 26 s (4 atoms, 5,776 k-points, 5 steps) on 16 vCPUs, summing to 84 s.", "r²SCAN single point with band energies (8 atoms, 2,888 k-points, bands at 196 k-points, spin-polarised): 28 s on 16 vCPUs (Intel Xeon).", "r²SCAN single point with density of states (8 atoms, 200 k-points, 1,600-point k-mesh for the density of states, spin-polarised): 7 s on 16 vCPUs (AMD EPYC).", "r²SCAN+SOC single point with density of states (8 atoms, 200 k-points, 1,600-point k-mesh for the density of states): 16 s on 16 vCPUs (AMD EPYC).", "Together these used 70 vCPU-minutes."]}}